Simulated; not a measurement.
{"what": "The passage of one V atom through monolayer 1H-WS₂ with two neighbouring empty S columns.", "series": ["Metals through monolayer 1H-WS₂ with two neighbouring empty S columns (the metal changes)", "V through openings in monolayer 1H-WS₂ (the opening changes)"], "method": "Plane-wave PAW DFT in our DFT code, with a smooth cutoff about 390 eV, Gaussian smearing of 0.01 eV, a dipole correction and a search for lower electronic states at each minimum and top. Structures, and every value that names no other method, are from r²SCAN+rVV10 on Γ alone, at its own lattice constant. The values of HSE06+rVV10, rev-vdW-DF2, RPBE are single points at those structures, and not their own minima or saddles. HSE06's rVV10 has our DFT code's own fitted damping. RPBE has no dispersion. Each value under energies includes the change that r²SCAN+rVV10 gave on a Γ-centred 3×3 k-mesh. The periodic cell is neutral, with one guest, and the sheet free-standing, with no substrate, metal film or field. Energies are static, with no zero-point or thermal terms, and with collinear spin and no spin–orbit coupling.", "search": "The learned potential PET-MAD-S 1.6 proposed the structures: it dropped the atom on up to ten spots of each face (or of one, where they're alike) and put it at 16 random places in the sheet, all within 3.0 Å of the defect's middle, and relaxed 14 ways through, of which 3 had their minima relaxed in DFT. The minima and tops given here were then relaxed in r²SCAN+rVV10, with every atom free and the cell fixed, the tops by a climbing elastic band. The atom was also dropped into the widest channel in r²SCAN+rVV10 itself. The path is the lowest over all those hops, which may be joined through copies by symmetry. Hops that looked far lower than the highest weren't climbed. No path was tried on which the atom stays behind in place of one of the sheet's, so a lower route may exist. The landings and the path were chosen on the coarser k-mesh. In choosing the deepest minimum, one more within 0.15 eV of the lowest was also compared on the finer one.", "lab_check": "The barriers are unchecked, as we found no measured one for a metal's passage through a known opening. Against related measurements, mostly on supported sheets or bulk crystals, r²SCAN+rVV10 missed two of our marks. Taking a top under the free atom's energy plus 0.3 eV as passable, it gave 4 of 5 reported outcomes (3 of them inferred with DFT's help), but not the only one that was blocked, Au at bilayer silica. For K on graphene it gave a binding 46% (0.46 eV) stronger, and a height just over 7% lower, than those on graphite, against marks of 25% and 7%. It met our marks on 6 bond lengths in graphene's holes (1.2% off on average; 4 are EXAFS fits of N-doped carbon powders) and on adatoms' sites and magnetism (5 of 6 right, but not Co's site).", "known_errors": "The search can miss a lower path or minimum. A second one, with other random starts and twice the effort, moved 5 of 58 random cases' barriers by over 0.1 eV: one down by 0.4 eV (53%), and four up by 8 to 14%. Another learned potential led DFT to a barrier over 0.1 eV lower in 2 of 27 (by 4 to 5%), and to such a deeper minimum in 1 of 28 (by 7% of its binding). Cells about twice as large moved 10 barriers by 0.05 eV on average (1.5% of their mean, but 45% of the smallest), and their binding energies by up to 7%, though the cases that depend most on the k-mesh weren't among them. In 4 cases VASP, on the same structures, differed by up to 0.02 eV in the barrier (at most 8%) and up to 0.13 eV in the binding energy (29% of that one).", "definitions": "A minimum counts if the guest has pulled none of the sheet's atoms from its place and lies within 3.8 Å of the defect's axis, or else only where no other was found. A landing is the lowest such one that an atom dropped from that side relaxed into, which can lie within the sheet, or at which the proposed paths stopped at over 2.1 Å from the middle on that side, if the way from there has the same top. A barrier is the path's top over that landing, so it leaves out the energy to get away again afterwards. The binding energy is the free atom's and the empty sheet's, less that of the deepest minimum that counts, which needn't lie on the path. A height is over the sheet's middle plane, as that lies about the atom. The solid metal is bcc V.", "empty_sheet": {"cell": "W27S50", "unstrained_lattice_constant_A": 3.17, "faces_are_alike": true, "widest_straight_channel_radius_to_the_nuclei_A": 1.65, "cell_moment_muB": {"r²SCAN+rVV10": 0.0, "HSE06+rVV10": 0.0, "rev-vdW-DF2": 0.0, "RPBE": 0.0}, "highest_filled_and_lowest_empty_level_from_the_upper_vacuum_eV": {"r²SCAN+rVV10": [-5.85, -5.03], "HSE06+rVV10": [-6.12, -4.89]}, "about": "This is the lowest form that was found from starts near the plain cut. One whose atoms have hopped to other sites could be lower.", "largest_move_as_the_opening_relaxed_A": 0.28}, "free_atom_moment_muB": {"r²SCAN+rVV10": 5.0, "HSE06+rVV10": 5.0, "rev-vdW-DF2": 5.0, "RPBE": 5.0}, "outcome": "In r²SCAN+rVV10 the opening holds the atom 2.1 eV more tightly than the perfect sheet does, so getting away costs more than passing.", "energies": {"barrier_from_above_eV": {"r²SCAN+rVV10": 1.94, "HSE06+rVV10": 2.14, "rev-vdW-DF2": 1.87, "RPBE": 2.17}, "binding_energy_eV": {"r²SCAN+rVV10": 4.09, "HSE06+rVV10": 3.76, "rev-vdW-DF2": 4.54, "RPBE": 3.71}, "top_over_the_free_atom_eV": {"r²SCAN+rVV10": -2.15, "HSE06+rVV10": -1.62, "rev-vdW-DF2": -2.67, "RPBE": -1.54}, "deepest_minimum_over_the_solid_metal_eV": {"r²SCAN+rVV10": 0.82}, "top_over_the_solid_metal_eV": {"r²SCAN+rVV10": 2.76}, "deepest_minimum_over_an_adatom_on_the_perfect_sheet_eV": {"r²SCAN+rVV10": -2.15, "HSE06+rVV10": -2.24, "rev-vdW-DF2": -2.33, "RPBE": -2.16}, "top_over_an_adatom_on_the_perfect_sheet_eV": {"r²SCAN+rVV10": -0.21, "HSE06+rVV10": -0.1, "rev-vdW-DF2": -0.46, "RPBE": 0.01}}, "agreement": {"barrier_from_above": "The 4 functionals span 0.30 eV (15% of r²SCAN+rVV10's value), and agree on the sign.", "binding_energy": "The 4 functionals span 0.83 eV (20% of r²SCAN+rVV10's value), and agree on the sign.", "top_over_the_free_atom": "The 4 functionals span 1.13 eV (53% of r²SCAN+rVV10's value), and agree on the sign."}, "rates": {"about": "log₁₀ of the passages a second of an atom at the upper landing, by Arrhenius's law with an assumed, and not calculated, attempt frequency of 10¹³ per second. It leaves out getting away on the far side, and the atom's leaving by easier ways.", "at_100_C": {"r²SCAN+rVV10": -13.2, "HSE06+rVV10": -15.9, "rev-vdW-DF2": -12.3, "RPBE": -16.3, "spread_in_decades": 4.1}, "at_400_C": {"r²SCAN+rVV10": -1.5, "HSE06+rVV10": -3.0, "rev-vdW-DF2": -1.0, "RPBE": -3.2, "spread_in_decades": 2.2}}, "landing_from_above": {"height_A": 1.69, "nearest_neighbours_A": {"S": [2.41, 2.68], "W": [2.43, 2.49, 2.69]}, "guest_hirshfeld_moment_muB": 0.98, "guest_bader_charge_e": 0.85, "largest_move_of_a_sheet_atom_A": 0.27, "cell_moment_muB": {"r²SCAN+rVV10": 1.0, "HSE06+rVV10": 1.0, "rev-vdW-DF2": 1.0, "RPBE": 1.0}, "highest_filled_and_lowest_empty_level_from_the_upper_vacuum_eV": {"r²SCAN+rVV10": [-5.15, -4.55], "HSE06+rVV10": [-5.66, -4.4]}}, "top_of_the_path": {"height_A": -0.0, "nearest_neighbours_A": {"W": [2.25, 2.28, 2.5, 2.81], "S": [2.51, 2.51, 2.55, 2.55]}, "guest_hirshfeld_moment_muB": 0.15, "guest_bader_charge_e": 0.87, "sheet_bonds_opened": ["W–W from 2.84 to 3.43 Å"], "largest_move_of_a_sheet_atom_A": 0.81, "cell_moment_muB": {"r²SCAN+rVV10": 1.0, "HSE06+rVV10": 1.0, "rev-vdW-DF2": 1.0, "RPBE": 1.0}, "highest_filled_and_lowest_empty_level_from_the_upper_vacuum_eV": {"r²SCAN+rVV10": [-5.76, -5.37], "HSE06+rVV10": [-6.03, -5.14]}, "energy_of_bending_the_sheet_alone_eV": 3.66}, "lower_minimum_with_an_atom_of_the_sheet_out_of_its_place": {"under_the_deepest_that_counts_eV": 0.26, "height_A": 1.77, "from_the_axis_A": 2.19, "nearest_neighbours_A": {"W": [2.38, 2.48, 2.86, 3.32], "S": [2.45, 2.73]}, "sheet_bonds_opened": ["S–W from 2.39 to 3.70 Å", "S–W from 2.51 to 4.80 Å"], "sheet_bonds_made": ["S–W from 3.65 to 2.39 Å", "S–W from 4.74 to 2.53 Å"]}, "path": {"about": "From above to below, in r²SCAN+rVV10, without the finer mesh. Energies count from the landing from above, and the images' include the smearing's entropy.", "steps": [{"minimum_eV": 0.0, "height_A": 1.69, "nearest_neighbours_A": {"S": [2.41, 2.68], "W": [2.43, 2.49, 2.69]}}, {"hop": "climbed", "top_eV": 1.88, "images_height_A": [1.69, 1.36, 0.83, 0.33, -0.0, -0.25, -0.83, -1.39, -1.7], "images_eV": [0.0, 0.81, 1.86, 1.8, 1.88, 1.82, 1.86, 0.72, 0.0], "images_cell_moment_muB": [1.0, 1.0, 1.0, 1.0, 1.0, 1.0, 1.0, 1.0, 1.0], "its_dips_relaxed": [{"minimum_eV": 0.23, "height_A": 1.83, "nearest_neighbours_A": {"S": [2.37, 2.57], "W": [2.56, 2.59, 2.9]}}]}, {"minimum_eV": 0.0, "height_A": -1.69, "nearest_neighbours_A": {"S": [2.41, 2.68], "W": [2.43, 2.49, 2.69]}}], "crosses_this_far_from_the_axis_A": 1.9, "higher_paths_tops_eV": [2.01, 2.2]}, "structures": {"about": "Cartesian positions in Å, from r²SCAN+rVV10, of the guest and of 24 of the sheet's atoms about its way.", "cell": [[14.265, 8.236, 0.0], [-14.265, 8.236, 0.0], [0.0, 0.0, 17.0]], "empty": ["W 3.91 -3.17 0.00", "W 2.15 -0.56 0.00", "S 3.81 -1.35 1.55", "S 3.81 -1.35 -1.55", "S -3.83 1.38 1.56", "S -3.83 1.38 -1.56", "W -0.69 -0.40 0.00", "W -2.21 2.18 0.00", "W 0.59 2.14 0.00", "S 2.17 1.25 1.56", "S 2.17 1.25 -1.56", "S 0.74 3.97 1.55", "S 0.74 3.97 -1.55", "W -2.27 -3.11 0.00", "S -0.72 -4.00 1.56", "S -0.72 -4.00 -1.56", "W 0.79 -3.00 0.00", "S 2.30 -4.03 1.55", "S 2.30 -4.03 -1.55", "S -3.90 -4.06 1.55", "S -3.90 -4.06 -1.55", "W -3.83 -0.41 0.00", "S -2.14 -1.23 1.59", "S -2.14 -1.23 -1.59"], "landing_from_above": ["V 0.22 -1.48 1.68", "W 3.94 -3.20 -0.01", "W 2.14 -0.54 0.05", "S 3.82 -1.38 1.57", "S 3.81 -1.36 -1.53", "S -3.84 1.40 1.54", "S -3.85 1.40 -1.58", "W -0.78 -0.17 -0.11", "W -2.22 2.23 -0.03", "W 0.60 2.20 0.02", "S 2.17 1.28 1.60", "S 2.16 1.28 -1.52", "S 0.74 4.02 1.58", "S 0.74 4.01 -1.55", "W -2.29 -3.13 0.01", "S -0.71 -4.00 1.59", "S -0.76 -4.05 -1.58", "W 0.84 -3.16 -0.06", "S 2.35 -4.10 1.53", "S 2.41 -4.10 -1.63", "S -3.90 -4.07 1.56", "S -3.91 -4.08 -1.53", "W -3.85 -0.41 -0.03", "S -2.17 -1.21 1.57", "S -2.21 -1.29 -1.60"], "top_of_the_path": ["V -0.39 -1.84 0.00", "W 4.03 -3.26 0.00", "W 2.19 -0.73 0.00", "S 3.84 -1.41 1.56", "S 3.84 -1.41 -1.56", "S -3.95 1.42 1.57", "S -3.95 1.42 -1.57", "W -1.08 0.31 0.00", "W -2.41 2.37 0.00", "W 0.65 2.25 0.00", "S 2.17 1.20 1.52", "S 2.17 1.20 -1.52", "S 0.74 4.04 1.57", "S 0.74 4.04 -1.57", "W -2.52 -3.15 0.00", "S -0.67 -3.88 1.51", "S -0.67 -3.88 -1.51", "W 1.23 -3.44 0.00", "S 2.58 -4.25 1.68", "S 2.58 -4.25 -1.68", "S -3.98 -4.09 1.61", "S -3.98 -4.09 -1.61", "W -3.96 -0.42 0.00", "S -2.22 -1.17 1.58", "S -2.22 -1.17 -1.58"]}, "run_times": ["relaxation with r²SCAN+rVV10 in our DFT code (3 atoms): 5 s on 8 vCPUs (AMD EPYC).", "starting structures, relaxed by the learned potential PET-MAD-S 1.6 (77 atoms): 58 s on 4 vCPUs (AMD EPYC).", "r²SCAN+rVV10 relaxations in our DFT code, with searches for lower electronic states, 33 runs (77 to 78 atoms): 67 to 1,113 s each on 16 vCPUs (AMD EPYC, Intel Xeon).", "a search for resting places and paths, by the learned potential PET-MAD-S 1.6 (78 atoms): 1,596 s on 8 vCPUs (AMD EPYC).", "r²SCAN+rVV10 climbing elastic band in our DFT code, with a search for lower electronic states at its top, 9 runs (78 atoms): 554 to 4,311 s each on 16 vCPUs (AMD EPYC, Intel Xeon).", "single points in our DFT code, with searches for lower electronic states, by r²SCAN+rVV10, rev-vdW-DF2, RPBE, 5 runs (1 to 78 atoms): 229 to 3,830 s each on 16 vCPUs (AMD EPYC, AMD EPYC 9755, Intel Xeon).", "HSE06+rVV10 single point in our DFT code, started from r²SCAN+rVV10's, with searches for lower electronic states, 2 runs (78 atoms): 54 to 66 s each on one H100.", "single points in our DFT code, with searches for lower electronic states, by r²SCAN+rVV10 (77 atoms): 369 s on 16 vCPUs (AMD EPYC).", "HSE06+rVV10 single point in our DFT code, started from r²SCAN+rVV10's, with searches for lower electronic states, 2 runs (1 to 77 atoms): 19 to 28 s each on one H200.", "r²SCAN+rVV10 relaxation of the solid metal in our DFT code (1 atoms): 21 s on 8 vCPUs (AMD EPYC)."]}